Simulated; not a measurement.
{"formula": "Fe(PO4)F", "space_group": "C2/c", "property": "phonon spectrum", "method": {"name": "harmonic phonons by finite displacements in r²SCAN+U", "program": "The DFT code for the forces and phonopy 4.13 for the interpolation, with our own scripts for the force constants and sums", "known_error": "In our tests on crystals that r²SCAN makes magnetic metals, the highest optical frequency at Γ, without any longitudinal shift, was typically 4% from the measured one and at worst 19% (12 crystals), but it gave a stable ferromagnet (hcp Co) a large imaginary mode in two programs."}, "notes": ["The force constants are from frozen waves at 8 distinct wavevectors, on a superlattice that is at least 10 Å across.", "Its magnetic state has less symmetry than its space group, as has any distortion that comes with it, which can split modes, and where it makes two kinds of one named point, the softer is listed.", "The electrons are smeared by 0.15 eV, which weakens any anomaly that comes from the Fermi surface.", "The sums over the modes are given whether or not the crystal survives to each temperature, and leave out anharmonicity, thermal expansion, the electrons' part and the spins' part.", "The k-points can move a metal's low modes far: in our tests a denser mesh raised one by half in one metal, and made a large imaginary one real in another.", "An instability that the Fermi surface causes between the calculated wavevectors could be missed, as could a weak one to a uniform strain.", "The Debye temperature is that of a Debye spectrum with the same mean frequency, and can lie far from the usual one, which rests on the sound waves.", "Wavevectors q are in the reciprocal axes of the conventional cell.", "The remaining notes are on the crystal's structure and ground state.", "r²SCAN+U can choose the wrong magnetic order, or give one to a crystal that really has none."], "caution": "Some of these results are doubtful; see the notes after them.", "structure": {"cell": {"a": 7.258, "b": 7.396, "c": 7.199, "beta": 118.28}, "sites": [["Fe", "4c", 0.25, 0.25, 0], ["P", "4e", 0, 0.1111, 0.25], ["O", "8f", 0.0935, 0.2473, 0.1555], ["O", "8f", 0.1721, 0.0018, 0.9214], ["F", "4e", 0, 0.6687, 0.25]], "relaxed_in": "r²SCAN+U (U = 2.5 eV on Fe)", "starting_structure": "a calculated one from the Alexandria database"}, "values": {"has_imaginary_modes": false, "highest_frequency_cm-1": 1040, "optical_frequencies_at_gamma_cm-1": [95, 106, 122, 125, 125, 182, 190, 204, 210, 218, 230, 236, 261, 264, 279, 296, 304, 316, 331, 376, 385, 409, 433, 433, 457, 463, 470, 479, 504, 530, 537, 896, 907, 938, 967, 976, 1004, 1010, 1020], "frequencies_at_zone_boundary_cm-1": {"q = (1/2, 1/2, 1/2)": [54, 77, 89, 100, 123, 139, 144, 154, 174, 178, 205, 214, 218, 224, 238, 240, 259, 281, 303, 309, 320, 329, 381, 387, 389, 432, 439, 450, 456, 461, 468, 507, 530, 556, 891, 907, 938, 963, 974, 1010, 1021, 1022], "q = (1/2, 1/2, 0)": [60, 88, 91, 104, 133, 142, 153, 155, 171, 185, 194, 200, 212, 219, 236, 241, 296, 301, 316, 317, 319, 326, 345, 353, 417, 433, 443, 452, 456, 471, 486, 489, 536, 547, 887, 894, 953, 961, 980, 996, 1016, 1035], "q = (1, 0, 0)": [72, 95, 108, 112, 127, 137, 148, 171, 183, 194, 204, 215, 217, 221, 227, 255, 260, 281, 297, 309, 312, 326, 384, 394, 406, 439, 447, 449, 459, 460, 462, 504, 537, 542, 881, 910, 947, 964, 969, 1014, 1017, 1037], "q = (0, 0, 1/2)": [76, 78, 97, 100, 108, 109, 136, 136, 166, 169, 191, 192, 219, 221, 243, 244, 306, 306, 309, 310, 323, 329, 352, 355, 424, 429, 441, 452, 455, 464, 477, 490, 537, 545, 887, 889, 951, 957, 988, 1000, 1011, 1017], "q = (1, 0, 1/2)": [78, 83, 117, 123, 150, 150, 165, 168, 177, 182, 193, 196, 211, 214, 237, 238, 289, 294, 305, 307, 331, 332, 352, 357, 412, 420, 445, 449, 468, 476, 480, 488, 536, 539, 896, 897, 959, 961, 978, 998, 1024, 1038]}, "dispersion_cm-1": {"(ζ, 0, 0)": {"ζ = 0": [0, 0, 0, 95, 106, 122, 125, 125, 182, 190, 204, 210, 218, 230, 236, 261, 264, 279, 296, 304, 316, 331, 376, 385, 409, 433, 433, 457, 463, 470, 479, 504, 530, 537, 896, 907, 938, 967, 976, 1004, 1010, 1020], "ζ = 1/2*": [53, 86, 94, 109, 134, 144, 145, 155, 170, 181, 190, 201, 202, 220, 239, 243, 294, 294, 310, 319, 327, 329, 343, 351, 412, 435, 440, 457, 458, 472, 489, 493, 535, 539, 889, 898, 951, 960, 983, 1001, 1015, 1029], "ζ = 1": [72, 95, 108, 112, 127, 137, 148, 171, 183, 194, 204, 215, 217, 221, 227, 255, 260, 281, 297, 309, 312, 326, 384, 394, 406, 439, 447, 449, 459, 460, 462, 504, 537, 542, 881, 910, 947, 964, 969, 1014, 1017, 1037]}, "(0, ζ, 0)": {"ζ = 0": [0, 0, 0, 95, 106, 122, 125, 125, 182, 190, 204, 210, 218, 230, 236, 261, 264, 279, 296, 304, 316, 331, 376, 385, 409, 433, 433, 457, 463, 470, 479, 504, 530, 537, 896, 907, 938, 967, 976, 1004, 1010, 1020], "ζ = 1/2*": [38, 60, 65, 94, 131, 139, 146, 150, 175, 198, 202, 209, 218, 224, 237, 242, 259, 290, 297, 306, 312, 341, 375, 388, 418, 431, 434, 455, 460, 464, 476, 495, 523, 553, 894, 901, 952, 955, 962, 1010, 1017, 1036], "ζ = 1": [72, 95, 108, 112, 127, 137, 148, 171, 183, 194, 204, 215, 217, 221, 227, 255, 260, 281, 297, 309, 312, 326, 384, 394, 406, 439, 447, 449, 459, 460, 462, 504, 537, 542, 881, 910, 947, 964, 969, 1014, 1017, 1037]}, "(0, 0, ζ)": {"ζ = 0": [0, 0, 0, 95, 106, 122, 125, 125, 182, 190, 204, 210, 218, 230, 236, 261, 264, 279, 296, 304, 316, 331, 376, 385, 409, 433, 433, 457, 463, 470, 479, 504, 530, 537, 896, 907, 938, 967, 976, 1004, 1010, 1020], "ζ = 1/4*": [36, 57, 75, 97, 109, 119, 125, 133, 170, 184, 197, 198, 214, 232, 234, 255, 278, 290, 308, 309, 320, 331, 364, 375, 407, 439, 441, 454, 456, 468, 480, 493, 533, 543, 892, 898, 943, 961, 984, 1003, 1009, 1020], "ζ = 1/2": [76, 78, 97, 100, 108, 109, 136, 136, 166, 169, 191, 192, 219, 221, 243, 244, 306, 306, 309, 310, 323, 329, 352, 355, 424, 429, 441, 452, 455, 464, 477, 490, 537, 545, 887, 889, 951, 957, 988, 1000, 1011, 1017]}}, "density_of_states": {"bin_width_cm-1": 100, "percent_of_modes": [7, 19, 17, 14, 18, 5, 0, 0, 4, 9, 7]}, "mean_frequency_cm-1": 418, "mean_frequency_by_element_cm-1": {"Fe": 249, "P": 546, "O": 461, "F": 288}, "debye_temperature_of_the_mean_frequency_K": 803, "widest_gap_cm-1": 325, "branch_groups": [{"branches": 32, "range_cm-1": [0, 514], "kinetic_energy_percent": {"O": 53, "F": 18, "Fe": 18, "P": 10}}, {"branches": 2, "range_cm-1": [522, 556], "kinetic_energy_percent": {"O": 56, "P": 31}}, {"branches": 2, "range_cm-1": [881, 910], "kinetic_energy_percent": {"O": 68, "P": 31}}, {"branches": 6, "range_cm-1": [932, 1040], "kinetic_energy_percent": {"O": 77, "P": 23}}], "zero_point_energy_meV_per_atom": 77.8, "vibrational_free_energy_meV_per_atom": {"50 K": 78, "100 K": 76, "200 K": 67, "298 K": 51, "600 K": -31, "1000 K": -193}, "vibrational_entropy_J_per_K_mol_atoms": {"50 K": 1.3, "100 K": 4.7, "200 K": 12.2, "298 K": 18.7, "600 K": 32.9, "1000 K": 44.7}, "isochoric_heat_capacity_J_per_K_mol_atoms": {"50 K": 2.7, "100 K": 7.6, "200 K": 14.2, "298 K": 17.8, "600 K": 22.3, "1000 K": 23.9}, "isochoric_specific_heat_at_298_K_J_per_g_K": 0.735, "mean_on_site_force_constant_N_per_m": {"Fe": 253, "P": 745, "O": 295, "F": 112}, "rms_displacement_along_one_axis_at_298_K_Å": null, "rms_displacement_along_one_axis_at_0_K_Å": null, "rms_displacement_by_axis_at_298_K_Å": null}, "ground_state": {"method": "r²SCAN+U", "program": "dft", "energy_above_hull_meV_per_atom": 144, "magnetic_order": "antiferromagnetic"}, "notes_on_the_results": {"notes": ["No mode is imaginary at the wavevectors that were calculated. Between them the interpolation dips to 26i cm⁻¹ in a few modes, which is probably its own error. Calculated directly at q = (1/6, 1/6, 0), where it gave 22i, the lowest mode is 28 cm⁻¹. The interpolation dips at q = (0, 1/3, 1/6) too, where there is no direct result.", "The zone's boundary is listed only where a wave doubles the cell. The softest mode there has 41% of its kinetic energy on Fe, 40% on O and 11% on F.", "The displacements are unsettled and may be far off, and the sums at 50 to 200 K are less sure than the rest, since they rest on the longest waves, which the interpolation makes too soft.", "It's calculated as a metal, without LO–TO splitting, so if the real crystal has a gap, the top of each band of modes may be too low.", "The forces are those of its calculated antiferromagnetic order at 0 K.", "The dispersion's lines are in the reciprocal axes of the conventional cell, and run from Γ up to the wave that doubles the primitive cell. A point with * is interpolated, which is least sure for the lowest branches, and can make a real mode imaginary. The moments make some equivalent directions unlike. Each line is only one of those, and its indices don't say which. Here the interpolation may well make the lowest modes too soft.", "The remaining notes are on the crystal's structure and ground state.", "In its magnetic order, a distortion shifts atoms by up to 0.03 Å, which is averaged out in the structure that is given.", "The crystal comes out as a metal with its U, which suits insulators: a U favours moments, and an order of charges or orbitals that would open a gap can be missed."]}, "run_times": {"this_property": ["r²SCAN+U single point, 229 runs (spin-polarised): from 21 s (28 atoms, 144 k-points) to 6.1 min (168 atoms, 24 k-points) on 16 vCPUs, summing to 4.8 h.", "phonopy, phonon spectrum and thermal properties from given force constants (14 atoms): 3 s on 4 vCPUs (AMD EPYC).", "phonopy, phonon density of states from given force constants (14 atoms): 2 s on 4 vCPUs (AMD EPYC).", "phonopy, phonon dispersion from given force constants (14 atoms): 2 s on 4 vCPUs (AMD EPYC).", "Together these used 77 vCPU-hours."]}}